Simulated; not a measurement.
{"formula": "NiIr3Ga4", "space_group": "I4/mmm", "property": "electric field gradients and quadrupole couplings", "method": {"name": "r²SCAN", "program": "our DFT code", "known_error": "These runs use's own PAW data, which differ from the ground state's."}, "notes": ["The gradients are for atoms at rest. Vzz is the tensor's principal value of largest size. A coupling is the size of eQVzz/h, for the isotope's tabulated quadrupole moment Q (Stone, IAEA, INDC(NDS)-0833, 2021). A site's number counts its element's sites in the structure's order.", "Spin–orbit coupling is left out, which can move the gradients at and beside Ir. In our tests it moved some heavy elements' by next to nothing, and Bi's in Bi₂Se₃ by over half."], "caution": "Some of these results are doubtful; see the notes after them.", "structure": {"cell": {"a": 4.036, "c": 13.329}, "sites": [["Ni", "2a", 0, 0, 0], ["Ir", "2b", 0, 0, 0.5], ["Ir", "4e", 0, 0, 0.2415], ["Ga", "8g", 0, 0.5, 0.1232]], "relaxed_in": "r²SCAN", "starting_structure": "a calculated one from the Alexandria database"}, "values": {"sites": {"Ni": {"Vzz_1e21_V_per_m2": -0.93, "asymmetry": 0.0, "isotope": "61Ni", "quadrupole_coupling_size_MHz": 3.64, "highest_NQR_line_MHz": 1.82}, "Ir1": {"Vzz_1e21_V_per_m2": 10.5, "asymmetry": 0.0, "Vzz_axis": "along c", "isotope": "191Ir", "quadrupole_coupling_size_MHz": 207, "highest_NQR_line_MHz": 103}, "Ir2": {"Vzz_1e21_V_per_m2": 19.5, "asymmetry": 0.0, "Vzz_axis": "along c", "isotope": "191Ir", "quadrupole_coupling_size_MHz": 385, "highest_NQR_line_MHz": 192}, "Ga": {"Vzz_1e21_V_per_m2": -2.44, "asymmetry": 0.81, "isotope": "69Ga", "quadrupole_coupling_size_MHz": 10.1, "highest_NQR_line_MHz": 5.56}}}, "ground_state": {"method": "r²SCAN", "program": "our DFT code", "energy_above_hull_meV_per_atom": 35, "magnetic_order": "none"}, "notes_on_the_results": {"notes": ["By Löwdin's projections in our DFT code, Ir1's d orbitals hold 8.22 electrons, and dxy + dx²−y² − (dxz + dyz)/2 − dz² is +0.02, with z along the axis of Vzz; Ir2's d orbitals hold 8.14 electrons, and dxy + dx²−y² − (dxz + dyz)/2 − dz² is −0.09, with z along the axis of Vzz. These counts move charge from anions to cations, so they compare only between sites with like neighbours, and to about 0.03 electron. A positive imbalance makes Vzz more positive, but uneven p orbitals, which aren't counted, often outweigh it.", "The gradient at Ir1 and Ir2 is less sure than the known error says.", "The gradient at Ni is less sure than the known error says. In our repeats of gradients over 0.3 × 10²¹ V/m² that passed our other checks, our DFT code's and VASP's sizes differed by over a quarter at 17 of 48 sites of Ni, against 4% of the sites of most other elements.", "At Ni and Ga, a coarser mesh of k-points may change the gradient by up to a quarter, or by 0.04 × 10²¹ V/m² where it is small.", "Where the asymmetry is near 1, Vzz's sign and axis say little."]}, "run_times": {"this_property": ["Our DFT code, r²SCAN single point with electric field gradients (8 atoms, 4,000 k-points): 62 s on 4 vCPUs (Intel Xeon).", "Our DFT code, r²SCAN single point with electric field gradients on a coarser k-mesh as a check (8 atoms, 1,728 k-points): 25 s on 4 vCPUs (Intel Xeon).", "Our DFT code, r²SCAN single point (8 atoms, 800 k-points): 21 s on 4 vCPUs (AMD EPYC).", "Together these used 7.2 vCPU-minutes."]}}